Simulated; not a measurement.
{"material": "amorphous HfSiO₄", "defect": "Ge in place of Si", "method": "These results are calculated by density functional theory, in the hybrid HSE06 unless a key names another functional. The film is modelled by 6 periodic cells, with no surface, which were chosen from 8 for a low energy, a wide gap and few dangling bonds. First the learned potential PET-MAD-S 1.6 quenched them from the melt at about 70 K/ps, with springs to keep hot anions from pairing. r²SCAN then aged each by keeping whichever of over 100 local disturbances lowered it, and r²SCAN+rVV10 relaxed it to zero stress. Plain r²SCAN then relaxed its atoms once more. Each site is a random Si atom of a cell. The film only relaxes about the defect, and isn't melted or annealed with it, so an impurity that was there during growth may be bonded otherwise. Our plane-wave PAW DFT code relaxed each charge at fixed volume and spin, first in r²SCAN (500 eV) from distorted starts and from the neighbouring charges' structures, and then in HSE06 (450 eV) from the best of those, at Γ. Spin–orbit coupling and zero-point motion are left out. Charged cells have Kumagai and Oba's correction, and vertical levels that of Gake et al., both in our own code, with the film's dielectric constants from perturbation theory in r²SCAN, at Γ in one to three of its cells.", "known_error": "In our tests, mostly on vacancies, H and main-group guests in oxides and nitrides, a site's thermodynamic level in HSE06 moved by 0.05 eV in VASP at the same structures (root mean square), by 0.2 in a cell four times as large, and by 0.2 with 60% more starts, which moved a mean of six sites by 0.1. Most hardly moved, and a few by 1 eV or more. Those starts moved HSE06's vertical levels by 0.4 eV, and formation energies in both HSE06 and r²SCAN by 0.2, apart from two sites in Si₃N₄. Where we compared them, HSE06's gaps of such cells lay from about 1.5 eV under measured ones (SiO₂ and AlN) to about 1 over (Nb₂O₅), so whether a level near an edge is in a real film's gap isn't settled.", "check_against_measurements": "In HSE06, eleven vertical levels in amorphous oxides were 0.9 eV from measured absorption, photoemission and detrapping energies (root mean square), which misses our bar of 0.6, though an absorption also has the attraction that these leave out. The error in a change was 1.2 eV, against 2.1 for predicting none. HSE06's thermodynamic levels in two silicate glasses failed against redox potentials in melts: under 80% of pairs were in order, and changes were worse than predicting none. A melt compensates each charge and these cells don't, and the errors follow the defect's charge, by about 1 eV for each unit.", "definitions": "A level is the Fermi level at which two relaxed charges are equal in energy, whatever barrier lies between them. A vertical level keeps the atoms of its first charge, and has no attraction between electron and hole. Each method's edges are its own highest filled and lowest empty levels of the same cell with nothing added. They can be tail states, and they and the film's own traps can lie on the miscoordinated atoms that a fast quench leaves. U is the level at which a charge gains an electron less that at which it loses one. It is given only at sites where every carrier is on or beside the defect, and the spin on the Ge changes in both steps with no bond between anions made or broken, so its mean needn't be the difference of the mean levels. A carrier counts as spread if under about half of it lies in a sphere of 15 atoms' volume. So small a cell can't hold a shallow, hydrogen-like state. A state with no unpaired electron is spin-restricted. Each method has its own state of each charge, which is the lowest that it found, except that one with a spread carrier has to be 0.7 eV lower to count, and one with a carrier trapped elsewhere 0.5 eV. Charges that weren't tried can be lower, as the film itself can trap further carriers. A bond is any contact within 0.45 Å of the covalent radii's sum that no third atom bridges at over 80°. Formation energies have the Fermi level at the method's own valence edge, and exchange atoms with Ge and Si. They leave out what the glass itself gained, where undoing the defect shows a gain. If the Ge held all the change, its formal valence would be the charge plus 4. An atom's spin or share is that in its Voronoi cell.", "charges_tried": ["+1", "0", "−1", "−2"], "site": "6 of 6", "place_angstrom": [0.46, 10.25, 6.33], "bonds_of_the_Si_that_was_there_in_r2scan": "O at 1.60, O at 1.60, O at 1.62, O at 1.66 Å", "the_host_cells_atoms_by_number_of_bonds_in_r2scan": {"Hf": {"5": 3, "6": 12, "7": 3}, "O": {"2": 36, "3": 36}, "Si": {"4": 18}}, "structure_before_relaxing_made_from_the_r2scan_host": {"lattice_angstrom": [[11.503, -0.005, 0.246], [-0.005, 11.708, -0.087], [0.246, -0.087, 11.244]], "positions_angstrom": {"Hf1": [4.73, 9.12, 5.4], "Hf2": [11.22, 11.03, 1.56], "Hf3": [3.26, 10.63, 8.06], "Hf4": [6.1, 2.56, 10.02], "Hf5": [11.15, 4.14, 5.41], "Hf6": [0.31, 0.24, 9.45], "Hf7": [7.0, 9.18, 3.42], "Hf8": [7.96, 3.81, 1.02], "Hf9": [5.01, 0.48, 4.88], "Hf10": [8.44, 10.36, 5.98], "Hf11": [10.75, 2.57, 1.66], "Hf12": [3.76, 6.9, 3.51], "Hf13": [0.2, 5.58, 2.58], "Hf14": [6.19, 4.19, 4.73], "Hf15": [1.15, 3.53, 7.86], "Hf16": [9.31, 4.44, 9.1], "Hf17": [8.78, 1.14, 3.91], "Hf18": [2.84, 3.65, 4.81], "O19": [5.08, 11.12, 8.54], "O20": [7.39, 2.62, 5.31], "O21": [8.07, 10.08, 10.47], "O22": [9.92, 3.2, 11.4], "O23": [4.56, 1.51, 2.3], "O24": [4.51, 2.45, 4.93], "O25": [8.38, 10.76, 4.04], "O26": [1.13, 10.72, 4.95], "O27": [1.14, 11.14, 7.56], "O28": [5.47, 7.88, 3.83], "O29": [8.85, 7.53, 6.06], "O30": [4.18, 7.17, 1.52], "O31": [2.45, 2.82, 10.64], "O32": [10.13, 10.99, 9.15], "O33": [10.37, 10.15, 6.42], "O34": [10.85, 6.95, 7.58], "O35": [1.98, 6.53, 2.33], "O36": [0.61, 4.25, 0.92], "O37": [5.68, 4.45, 6.58], "O38": [0.27, 2.0, 8.65], "O39": [9.81, 2.66, 5.28], "O40": [4.0, 8.75, 7.37], "O41": [4.64, 1.43, 10.72], "O42": [2.02, 6.72, 7.61], "O43": [6.63, 2.12, 0.71], "O44": [2.31, 2.56, 3.18], "O45": [0.53, 8.11, 9.31], "O46": [8.84, 2.58, 2.45], "O47": [6.76, 9.24, 5.72], "O48": [8.51, 5.93, 8.13], "O49": [2.34, 0.88, 1.07], "O50": [6.34, 3.58, 2.67], "O51": [1.36, 5.11, 4.4], "O52": [9.48, 10.23, 1.32], "O53": [10.56, 0.79, 2.93], "O54": [6.78, 1.02, 3.3], "O55": [6.97, 9.44, 1.51], "O56": [10.72, 6.71, 1.57], "O57": [3.85, 10.98, 6.02], "O58": [3.78, 7.14, 5.62], "O59": [7.65, 5.52, 4.67], "O60": [10.01, 5.72, 10.44], "O61": [7.64, 3.94, 10.27], "O62": [2.98, 5.41, 11.24], "O63": [4.44, 6.16, 8.07], "O64": [8.8, 0.68, 6.1], "O65": [1.87, 8.01, 0.22], "O66": [6.29, 0.24, 6.39], "O67": [1.07, 8.8, 6.71], "O68": [2.98, 0.01, 3.55], "O69": [2.47, 0.39, 9.62], "O70": [3.12, 4.03, 7.05], "O71": [11.27, 0.98, 0.4], "O72": [0.74, 10.19, 10.8], "O73": [3.01, 9.03, 3.99], "O74": [6.84, 1.36, 8.74], "O75": [4.89, 3.74, 9.03], "O76": [7.73, 10.74, 7.99], "O77": [4.26, 5.01, 4.05], "O78": [1.16, 2.95, 5.82], "O79": [8.34, 5.67, 1.42], "O80": [8.46, 7.83, 3.58], "O81": [10.28, 5.95, 4.47], "O82": [1.17, 4.69, 9.47], "O83": [10.96, 4.36, 7.49], "O84": [5.42, 10.47, 3.91], "O85": [8.8, 7.98, 0.19], "O86": [8.98, 8.61, 8.41], "O87": [11.08, 3.72, 3.33], "O88": [8.7, 2.96, 7.78], "O89": [1.09, 10.15, 2.43], "O90": [2.82, 9.36, 9.46], "Si91": [2.98, 1.28, 2.51], "Si92": [8.6, 2.3, 6.36], "Si93": [3.53, 7.18, 7.22], "Si94": [1.56, 8.88, 10.3], "Si95": [6.07, 2.03, 2.23], "Si96": [6.41, 0.03, 7.99], "Si97": [2.75, 6.85, 0.89], "Si98": [9.26, 7.24, 7.6], "Si99": [3.07, 1.34, 10.81], "Si100": [0.71, 7.64, 7.78], "Si101": [1.84, 4.31, 10.87], "Si102": [9.43, 6.55, 0.59], "Si103": [4.55, 4.57, 7.71], "Si104": [8.79, 6.67, 4.64], "Si105": [8.82, 10.08, 9.07], "Si106": [8.27, 9.43, 0.6], "Si107": [2.06, 10.32, 3.7], "Ge108": [0.46, 10.25, 6.33]}}, "gap_in_hse06_ev": 5.85, "gap_in_r2scan_ev": 4.68, "levels": [{"charges": "+1/0", "above_valence_edge_in_hse06_ev": 0.99, "below_conduction_edge_in_hse06_ev": 4.87, "above_valence_edge_in_r2scan_ev": 0.36, "notes_on_hse06": ["Here a carrier lies mainly on the film's atoms beyond the defect's first neighbours at charge +1, in a trap that the film has anyway or that the defect made."]}, {"charges": "0/−1", "above_valence_edge_in_hse06_ev": 4.96, "below_conduction_edge_in_hse06_ev": 0.89, "above_valence_edge_in_r2scan_ev": 3.97}, {"charges": "−1/−2", "above_valence_edge_in_hse06_ev": 3.44, "below_conduction_edge_in_hse06_ev": 2.42, "above_valence_edge_in_r2scan_ev": 2.54}, {"charges": "0/−2", "above_valence_edge_in_hse06_ev": 4.2, "below_conduction_edge_in_hse06_ev": 1.65, "above_valence_edge_in_r2scan_ev": 3.26}], "vertical_levels": [{"from_charge": "−1", "to_charge": "0", "above_valence_edge_in_hse06_ev": 2.6, "below_conduction_edge_in_hse06_ev": 3.25}, {"from_charge": "−1", "to_charge": "−2", "above_valence_edge_in_hse06_ev": 6.13, "below_conduction_edge_in_hse06_ev": -0.27, "notes_on_hse06": ["Here it lies within the conduction band."]}, {"from_charge": "−2", "to_charge": "−1", "above_valence_edge_in_hse06_ev": 1.48, "below_conduction_edge_in_hse06_ev": 4.37}], "u_by_charge_in_hse06_ev": {"−1": -1.52}, "states_in_hse06": [{"charge": "+1", "unpaired_electrons": 1, "carriers": "some trapped elsewhere in the film", "lowest_of_the_charges_tried_at_fermi_levels": "below 0.99 eV", "formation_energy_in_r2scan_ev": 3.5, "correction_included_in_hse06_ev": 0.2, "bonds_of_the_added_Ge": "O at 1.71, O at 1.71, O at 1.76, O at 1.78 Å", "atoms_with_most_spin": [{"atom": "O60", "spin": 0.54, "from_the_added_atom_angstrom": 6.3, "bonds": "Si at 1.67, Hf at 2.10 Å"}, {"atom": "O48", "spin": 0.41, "from_the_added_atom_angstrom": 5.8, "bonds": "Si at 1.63, Hf at 2.09 Å"}], "unpaired_electrons_tried_in_either_method": [1], "starts": {"HSE06": 3, "r²SCAN": 9}, "largest_force_ev_per_angstrom": 0.012, "relaxed_positions_of_atoms_that_moved_over_0.15_angstrom": {"Hf10": [8.3, 10.43, 5.98], "Hf16": [9.7, 4.01, 9.32], "O19": [4.96, 11.21, 8.46], "O26": [1.07, 10.76, 4.81], "O27": [1.08, 11.42, 7.51], "O29": [8.68, 6.99, 6.34], "O31": [2.41, 2.94, 10.38], "O33": [10.2, 9.96, 6.35], "O34": [10.95, 7.1, 7.52], "O38": [-0.08, 2.17, 8.82], "O48": [8.88, 5.82, 8.65], "O49": [2.28, 1.1, 1.01], "O55": [7.0, 9.28, 1.53], "O56": [10.62, 6.55, 1.59], "O59": [7.67, 5.39, 4.53], "O61": [7.8, 3.75, 10.25], "O62": [2.85, 5.52, 11.15], "O65": [1.9, 8.15, 0.3], "O66": [6.35, 0.09, 6.33], "O67": [1.25, 8.99, 6.96], "O69": [2.36, 0.51, 9.58], "O75": [5.02, 3.83, 9.06], "O79": [8.17, 5.71, 1.28], "O80": [8.53, 7.82, 3.86], "O82": [0.93, 4.71, 9.5], "Si98": [9.35, 7.12, 7.79], "Si99": [3.03, 1.45, 10.73], "Si104": [8.79, 6.53, 4.77]}}, {"charge": "0", "unpaired_electrons": 0, "lowest_of_the_charges_tried_at_fermi_levels": "above 0.99 eV and below 4.20 eV", "formation_energy_in_r2scan_ev": 3.85, "bonds_of_the_added_Ge": "O at 1.71, O at 1.71, O at 1.73, O at 1.77 Å", "unpaired_electrons_tried_in_either_method": [0], "starts": {"HSE06": 1, "r²SCAN": 9}, "largest_force_ev_per_angstrom": 0.033, "relaxed_positions_of_atoms_that_moved_over_0.15_angstrom": {"O26": [1.12, 10.86, 4.85], "O33": [10.23, 10.07, 6.35]}}, {"charge": "−1", "unpaired_electrons": 1, "carriers": "on or beside the defect", "formation_energy_in_r2scan_ev": 7.83, "correction_included_in_hse06_ev": 0.15, "bonds_of_the_added_Ge": "O at 1.76, O at 1.84, O at 1.84, O at 2.01 Å", "atoms_with_most_spin": [{"atom": "Ge108", "spin": 0.5}, {"atom": "O27", "spin": 0.15, "from_the_added_atom_angstrom": 2.0, "bonds": "Ge at 2.01, Hf at 2.06, Hf at 2.07 Å"}, {"atom": "O33", "spin": 0.15, "from_the_added_atom_angstrom": 1.8, "bonds": "Ge at 1.84, Hf at 1.92 Å"}], "unpaired_electrons_tried_in_either_method": [1], "starts": {"HSE06": 1, "r²SCAN": 13}, "largest_force_ev_per_angstrom": 0.048, "relaxed_positions_of_atoms_that_moved_over_0.15_angstrom": {"Hf10": [8.29, 10.43, 5.96], "Hf16": [9.4, 4.35, 9.22], "O21": [8.24, 10.16, 10.5], "O26": [1.08, 10.61, 4.84], "O27": [1.4, 11.59, 7.59], "O29": [8.68, 7.23, 6.14], "O32": [10.24, 10.9, 8.99], "O33": [10.08, 9.76, 6.19], "O34": [10.84, 7.12, 7.54], "O38": [0.12, 2.11, 8.79], "O42": [1.93, 6.87, 7.43], "O45": [0.58, 7.97, 9.43], "O48": [8.62, 5.88, 8.32], "O59": [7.63, 5.42, 4.55], "O60": [10.14, 5.67, 10.5], "O67": [1.03, 9.21, 7.12], "O89": [1.2, 10.17, 2.33], "Si100": [0.67, 7.81, 7.82], "Ge108": [0.15, 10.63, 6.34]}}, {"charge": "−2", "unpaired_electrons": 0, "carriers": "on or beside the defect", "lowest_of_the_charges_tried_at_fermi_levels": "above 4.20 eV", "formation_energy_in_r2scan_ev": 10.37, "correction_included_in_hse06_ev": 0.6, "bonds_of_the_added_Ge": "O at 1.81, O at 1.82, O at 2.17 Å", "unpaired_electrons_tried_in_either_method": [0, 2], "starts": {"HSE06": 1, "r²SCAN": 21}, "largest_force_ev_per_angstrom": 0.016, "relaxed_positions_of_atoms_that_moved_over_0.15_angstrom": {"Hf3": [3.16, 10.84, 8.02], "Hf4": [5.92, 2.67, 10.08], "Hf8": [7.79, 3.88, 1.04], "Hf10": [8.23, 10.56, 6.02], "Hf11": [10.62, 2.55, 1.51], "Hf15": [1.3, 2.82, 7.62], "Hf16": [10.19, 4.24, 9.15], "O19": [4.98, 11.37, 8.55], "O20": [7.2, 2.84, 5.78], "O22": [9.69, 3.17, 11.25], "O23": [4.6, 1.3, 2.52], "O26": [1.13, 10.18, 5.04], "O27": [1.92, 12.58, 7.65], "O29": [8.76, 7.16, 6.18], "O30": [4.23, 6.87, 1.4], "O31": [2.27, 2.74, 10.65], "O33": [10.04, 10.0, 6.25], "O34": [10.93, 7.72, 7.47], "O36": [0.42, 4.25, 0.78], "O37": [5.44, 4.81, 6.55], "O38": [-0.2, 2.03, 8.77], "O39": [9.61, 2.83, 5.23], "O40": [4.13, 8.9, 7.3], "O41": [4.51, 1.57, 10.91], "O42": [1.89, 7.54, 7.1], "O43": [6.59, 2.0, 0.79], "O44": [2.45, 2.64, 3.13], "O45": [0.79, 7.98, 9.44], "O48": [9.26, 5.83, 8.32], "O49": [2.27, 0.88, 1.22], "O54": [6.82, 1.19, 3.51], "O55": [7.04, 9.29, 1.51], "O56": [10.81, 6.82, 1.66], "O58": [3.92, 7.23, 5.55], "O60": [10.34, 5.62, 10.61], "O61": [7.03, 4.16, 10.66], "O62": [2.71, 5.41, 11.02], "O63": [3.93, 6.22, 8.09], "O64": [8.79, 0.85, 6.12], "O65": [2.11, 8.1, 0.29], "O67": [1.0, 10.0, 7.72], "O68": [2.83, 0.01, 3.68], "O69": [2.39, 0.21, 9.95], "O70": [2.99, 3.97, 6.98], "O73": [3.11, 9.01, 3.81], "O74": [6.8, 1.53, 8.75], "O75": [4.72, 3.78, 8.94], "O76": [7.66, 10.83, 8.11], "O78": [1.18, 2.72, 5.59], "O79": [8.51, 5.64, 1.49], "O82": [0.93, 4.32, 9.27], "O83": [11.27, 4.19, 7.34], "O86": [8.72, 8.55, 8.43], "O88": [8.93, 3.06, 7.92], "O90": [2.96, 9.45, 9.46], "Si92": [8.58, 2.46, 6.51], "Si93": [3.48, 7.42, 7.11], "Si94": [1.76, 8.91, 10.35], "Si96": [6.36, 0.17, 8.05], "Si99": [2.95, 1.31, 10.96], "Si100": [0.73, 8.34, 7.86], "Si101": [1.63, 4.23, 10.71], "Si102": [9.58, 6.52, 0.63], "Si103": [4.32, 4.68, 7.68], "Ge108": [0.0, 11.09, 6.13]}}]}